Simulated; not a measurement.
{"material": "amorphous Si₆₃Ba₃₇ oxide", "nominal_atomic_percent": {"Ba": 14.07, "O": 61.98, "Si": 23.95}, "how_its_cells_were_made": "The learned potential PET-MAD-S 1.6 cooled 6 melts of about 100 atoms (starting temperature 3900 to 4200 K) at 86 to 93 K/ps, with its pressure corrected to DFT's, to 45% of their starting temperature, and then to 300 K in a few ps. VASP, in r²SCAN+rVV10 without spin, then relaxed each glass's atoms and volume at 0 K. Springs kept the hot anions from pairing. So fast a quench leaves more disorder than a real glass has, and the composition may really crystallise or unmix.", "cell": "Number 1 of 6. One cell's values scatter about the glass's.", "atoms_in_the_cell": {"Ba": 14, "O": 62, "Si": 24}, "structure": {"method": "A learned potential's quench, last relaxed in r²SCAN+rVV10 by our DFT code.", "cubic_cell_side_angstrom": 11.713, "positions_angstrom": {"Ba": [[11.49, 8.29, 0.39], [9.42, 8.01, 4.04], [7.1, 0.04, 4.28], [8.69, 0.49, 0.41], [5.97, 11.02, 8.33], [3.53, 8.35, 10.14], [11.05, 2.24, 4.04], [11.51, 7.03, 7.87], [1.11, 10.88, 7.52], [6.25, 3.15, 7.14], [5.36, 4.28, 11.61], [6.8, 6.8, 7.58], [2.2, 5.58, 3.42], [2.67, 10.17, 3.69]], "O": [[6.12, 8.38, 9.42], [8.36, 3.59, 5.08], [5.88, 9.16, 6.85], [10.97, 9.38, 6.41], [0.9, 2.47, 7.19], [11.6, 4.61, 8.56], [8.05, 10.04, 10.37], [0.31, 3.96, 2.37], [1.99, 6.57, 0.89], [2.87, 11.57, 5.8], [1.79, 6.53, 5.96], [10.53, 3.64, 6.31], [3.37, 10.9, 9.43], [4.14, 11.14, 1.21], [6.38, 7.62, 4.87], [11.62, 2.1, 0.53], [2.17, 8.6, 7.64], [0.64, 0.12, 3.56], [1.47, 0.62, 10.6], [8.69, 3.56, 2.51], [3.36, 2.45, 6.18], [3.96, 3.89, 2.99], [7.12, 5.4, 3.58], [10.17, 4.2, 0.44], [5.24, 4.73, 9.0], [3.76, 6.63, 7.91], [11.36, 9.46, 2.78], [5.44, 5.26, 5.61], [5.83, 9.65, 11.54], [4.02, 1.29, 10.98], [2.94, 1.64, 8.63], [10.02, 0.13, 6.88], [2.31, 1.23, 1.27], [4.92, 1.95, 1.58], [8.64, 10.12, 5.3], [10.38, 2.2, 8.5], [9.81, 11.63, 9.48], [4.23, 1.31, 3.99], [5.4, 0.81, 6.28], [8.28, 4.62, 7.5], [5.2, 10.05, 4.38], [9.55, 6.06, 5.67], [1.01, 4.39, 11.48], [6.75, 10.97, 1.86], [1.01, 6.92, 10.23], [3.84, 8.1, 5.55], [7.87, 7.66, 11.28], [6.98, 7.58, 2.0], [2.79, 4.19, 8.0], [6.37, 2.79, 3.6], [4.74, 8.89, 2.0], [10.58, 9.08, 9.8], [7.8, 2.84, 0.14], [3.13, 5.45, 10.31], [0.19, 11.26, 0.97], [8.79, 9.76, 7.91], [7.86, 1.19, 8.11], [4.82, 6.53, 3.13], [7.78, 5.34, 0.74], [5.03, 6.73, 0.42], [9.88, 0.12, 2.65], [9.56, 7.16, 1.58]], "Si": [[6.95, 8.84, 10.67], [3.86, 0.98, 0.86], [8.64, 3.95, 0.88], [2.47, 2.72, 7.5], [5.33, 8.84, 5.4], [3.73, 5.23, 8.78], [5.49, 10.19, 1.33], [5.35, 7.37, 1.82], [2.84, 7.45, 6.72], [9.62, 10.23, 6.53], [5.86, 6.14, 4.37], [1.72, 5.84, 11.18], [0.95, 0.87, 0.42], [11.3, 11.06, 2.62], [7.6, 3.88, 3.68], [4.79, 2.58, 3.12], [9.42, 0.94, 8.21], [11.28, 3.33, 7.76], [2.96, 0.64, 9.9], [9.4, 10.03, 9.4], [11.68, 3.74, 0.83], [9.19, 4.6, 6.2], [8.11, 6.93, 1.01], [3.96, 1.0, 5.61]]}}, "density": {"method": "The volume that VASP's r²SCAN+rVV10 gave after the learned potential's quench.", "known_error": "It was 4% from the measured density (root mean square) in 45 oxide glasses and dense films.", "g_per_cm3": 3.71}, "thermal_conductivity": {"method": "Calculated by the harmonic theory of Allen and Feldman, in r²SCAN+rVV10 without spin, by our plane-wave PAW DFT code. That relaxed the cell's atoms again at its volume, to 0.003 eV/Å, and found its force constants by perturbation theory, at 500 eV and Γ. They were interpolated to 4×4×4 wavevectors, with the long-ranged forces of the Born charges. A mode's diffusivity sums its couplings to the others by the heat flux, and we gave that sum's delta function a Gaussian's standard deviation of 1.2 meV, which is four spacings of the lower half of the modes. The modes have Bose–Einstein statistics, and the structure is frozen at every temperature. Anharmonicity, the long free paths of sound waves, any electrons' heat and a film's interfaces are left out.", "known_error": "It usually reads low, and it failed its check on films. For about 55 bulk oxide glasses at room temperature, it gave a median 0.8 of the measured value, and 0.65 to 1.1 for eight in ten. About a quarter of those were measured as diffusivities, which we multiplied by our own heat capacities. For 19 oxide and nitride films the median was 0.8 too, but that range was 0.5 to 1.6, and it predicted the changes between one laboratory's films no better than assuming none. In–Zn and In–Ga–Zn oxides read 0.45 to 0.75, and no oxide of Hf or Zr could be checked. Other temperatures are nearly unchecked, and the cold values can be much lower still, as Si₃N₄'s was at 100 K.", "cautions": ["Some of these results are doubtful; see the notes after them."], "at_300_k_w_per_m_k": 0.548, "along_x_y_and_z_at_300_k_w_per_m_k": [0.511, 0.57, 0.562], "by_temperature_w_per_m_k": {"100 K": 0.319, "150 K": 0.407, "200 K": 0.469, "250 K": 0.514, "300 K": 0.548, "400 K": 0.594, "500 K": 0.623, "600 K": 0.642}, "notes_on_the_results": {"cautions": ["In this cell, some interpolated modes away from Γ are imaginary, and are left out."]}}, "dielectric_response": {"method": "Perturbation theory in r²SCAN+rVV10 by our DFT code, on a shifted 2×2×2 mesh, with the ions' part from the harmonic modes at Γ. One soft mode can dominate that part in a cell.", "known_error": "These weren't themselves checked against measurements. In 356 oxide cells both constants were a median 2% above those of a method in VASP, whose static constant erred by about 25% against measured oxides. That one was 1.6 to 1.8 times too high for five of nine films with much La or Zr, and only 0.4 to 0.6 of the four highest measured constants, those of Nb₂O₅, SrTa₂O₆, LaLuO₃ and a bismuth borate.", "electronic_dielectric_constant": 2.63, "static_dielectric_constant": 9.3, "mean_born_charges_e": {"Ba": 2.6, "O": -1.79, "Si": 3.09}}, "run_times": ["r²SCAN+rVV10 relaxation, perturbation theory with a field and Allen–Feldman sums in our DFT code (100 atoms): 558 s on 16 vCPUs (AMD EPYC)."]}